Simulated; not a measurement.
{"step": "SiBrI2* → SiBrI* + I*", "face": "tetragonal WSi₂(112)", "about": "Part of a network of reactions for the thermal atomic layer deposition of WSi2 on itself. The slab was cut from the crystal at rev-vdW-DF2's lattice (a = 3.226, c = 7.858 Å), and is 8.4 Å thick, with its lowest 57% of atoms held and Si outermost. In rev-vdW-DF2 it had the lowest surface energy of 19 endings of 9 low-index faces that aren't polar, each in its smallest cell, at chemical potentials midway between those of the film's equilibria with its two neighbouring solids. In rev-vdW-DF2's tests of this slab with Cl, CO and an adatom, a finer k-mesh than the energies' moved an energy of adsorption by up to 0.005 eV (0.3%), a wider cell (where the site was the same) by 0.04 eV (2.4%), and more held layers by 0.09 eV (5.5%), where the percentages are of those energies' mean size. Its outer atoms shift off their symmetric places, in patterns that lie within 0.02 eV a cell of one another. The film is taken to be this form of the crystal, though it may grow in another, or be amorphous.", "method": "Plane-wave PAW DFT in our DFT code. rev-vdW-DF2 made the structures and vibrations, from starts that learned potentials proposed, and r²SCAN+rVV10, optB88-vdW and RPBE are single points on those structures. optB88-vdW is close kin to rev-vdW-DF2, so their agreement shows little, and RPBE has no dispersion, so it binds large fragments too weakly. A star marks what is adsorbed. Each fragment is alone in its cell on a clean face, where a film that grows is crowded and rough. Energies are electronic, with no zero-point energy unless they say so. The slab is W24Si60, with its lowest 48 atoms held, in a cell of 1.24 nm² by 25 Å, with a dipole correction. Its k-mesh is 2×2 shifted for structures and 3×3 for energies, which are extrapolated from a Gaussian smearing of 0.2 eV. Each energy had a search for lower electronic states. rev-vdW-DF2's also tested for a magnet, and the other methods have spin only where it found one. Wavenumbers are with the slab held still, so by the reduced mass the stretch of a bond to one of its atoms is too low, by up to about half where that atom is much the lighter. Reactants and products are each at their lowest found, and apart, from runs that aren't among those timed here. Atoms count as bonded within 1.22 times the sum of their covalent radii plus 0.1 Å, and hollows of different stacking aren't told apart.", "search": "The learned potential PET-MAD began 18 scans and 40 guesses with the bonds half made, and refined the lowest, which it also tried at 24 other places. Another learned potential climbed from 32 copies of the lowest tops. DFT tried 2 of the lowest paths, and a lower one may exist. Moves between sites and conformers are taken to be faster than the step. One calculator jumped between all these structures, which is the likely cause of any warning on its trajectory's energy.", "known_errors": ["Against 15 barriers of small molecules on Ru, Rh, Ir and NiAl, derived from measurements (three are those of functionals that match molecular beams, one of them RPBE), the mean absolute error was 0.41 eV (46% of the mean size) in rev-vdW-DF2, 0.50 (55%) in r²SCAN+rVV10, 0.35 (39%) in optB88-vdW and 0.16 (18%) in RPBE. On average rev-vdW-DF2 put the 7 from the gas 0.56 eV (77%) too low, the 5 splittings on the surface 0.29 eV (31%) too low and the 3 recombinations 0.28 eV (22%) too high. In rev-vdW-DF2, 29 differences between them of over 0.2 eV (0.87 on average) were 58% off, and 86% had the right sign. So rev-vdW-DF2 missed our pass mark (0.2 eV and 25%, with differences under 50% off and 85% right in sign). RPBE met it. Trends between faces are barely tested. No measured case had a halogen, a precursor or a large ligand, or was on Mo or a silicide.", "A random 162 steps were searched again on PET-MAD alone, about three times as hard and from another seed. In rev-vdW-DF2 its top was over 0.1 eV lower (about 14% of a typical barrier) in 24, and that much higher in 11. Only 10 of the lower ones were converged saddles that lead to the products, and those were at most 0.5 eV lower.", "As a test of the program alone, VASP made r²SCAN+rVV10 single points on the same structures for 1099 steps of smaller fragments without spin. Its barriers differed from our DFT code's by a mean 0.004 eV (0.6% of their mean size), and by at most 0.03."], "outcome": "The top is a saddle that was converged on DFT's forces, with a negative curvature along its mode. DFT relaxations from its two sides gave the structures before and after it. Those could stop at 0.05 eV/Å, so either may be a shelf and no true minimum.", "top_above_the_reactants_eV": {"rev-vdW-DF2": 0.02, "r²SCAN+rVV10": 0.03, "optB88-vdW": 0.01, "RPBE": 0.03, "range": "0.02 eV, of values near zero (0.02 eV without RPBE)"}, "reaction_energy_eV": {"rev-vdW-DF2": -0.5, "r²SCAN+rVV10": -0.62, "optB88-vdW": -0.57, "RPBE": -0.68, "range": "0.18 eV, 30% of their mean size (0.12 eV without RPBE)", "signs": "agree"}, "rates": {"about": "By transition-state theory, at kT/h over the highest in free energy of the top and the two sides, with no tunnelling, diffusion or count of equivalent paths. Where two fragments meet, a constant is per site, and is to be multiplied by both coverages. The adsorbate's atoms vibrate harmonically on a rigid slab, with imaginary modes and those under 50 cm⁻¹ raised to that, which understates the entropy of what is loosely bound.", "°C": [200, 300, 400], "forward": {"rev-vdW-DF2_zero_point_change_to_the_top_eV": 0.0, "rev-vdW-DF2_prefactor_over_the_top_at_300_°C_per_s": "1.5e+12", "log10_rate_constant_per_s": {"rev-vdW-DF2": [12.0, 12.1, 12.1], "r²SCAN+rVV10": [11.9, 11.9, 12.0], "optB88-vdW": [12.1, 12.1, 12.1], "RPBE": [11.9, 12.0, 12.0], "range": [0.2, 0.2, 0.1], "range_without_RPBE": [0.2, 0.2, 0.1]}}, "backward": {"rev-vdW-DF2_zero_point_change_to_the_top_eV": -0.01, "rev-vdW-DF2_prefactor_over_the_top_at_300_°C_per_s": "1.6e+12", "log10_rate_constant_per_s": {"rev-vdW-DF2": [6.8, 7.7, 8.4], "r²SCAN+rVV10": [5.4, 6.6, 7.4], "optB88-vdW": [6.1, 7.2, 8.0], "RPBE": [4.8, 6.1, 7.0], "range": [2.0, 1.6, 1.4], "range_without_RPBE": [1.4, 1.1, 1.0]}}}, "in_rev-vdW-DF2": {"apart": {"SiBrI2*": "Si to 1 Si and 1 W; I to 1 Si (×2)", "SiBrI*": "Si to 1 Si and 1 W", "I*": "I to 1 Si"}, "along_the_path": {"before": {"eV_against_the_top_on_the_structures_mesh": -0.01, "parting_Si2–I3_Å": 2.69, "bonded": "Si to 1 Si and 1 W; I to 1 Si (×2)"}, "top": {"eV_against_the_top_on_the_structures_mesh": 0.0, "parting_Si2–I3_Å": 2.74, "bonded": "Si to 1 Si and 1 W; I to 1 Si (×2)"}, "after": {"eV_against_the_top_on_the_structures_mesh": -0.39, "parting_Si2–I3_Å": 3.65, "bonded": "Si to 1 Si and 1 W; I to 1 Si"}}, "at_the_top": {"bonds_to_the_slab_Å": {"Si2–W(s)": [2.51], "Si2–Si(s)": [2.69], "I3–Si(s)": [2.71], "I4–Si(s)": [3.02]}, "own_bonds_Å": {"Br1–Si2": 2.28, "Si2–I3": 2.74, "Si2–I4": 2.6}, "bader_charge_e": -0.36, "bader_charges_e": {"Br1": -0.63, "Si2": 0.95, "I3": -0.33, "I4": -0.35}, "work_function_eV": {"clean": 4.63, "with_it": 4.6}, "d_band_centre_of_the_bonded_atoms_when_clean_eV": -0.31, "largest_move_of_a_slab_atom_Å": 0.3, "wavenumbers_cm-1": "11i 26 38 57 62 76 85 98 120 234 285 387", "structure_Å": "Br1 0.00 0.00 2.50; Si2 1.75 -0.99 1.42; I3 3.79 0.31 2.69; I4 1.78 -3.25 2.71; W(s) 2.01 -1.02 -1.08; Si(s) 0.65 -2.94 -0.07; Si(s) 4.09 0.39 0.00"}}, "run_times": ["a search for a fragment's poses with the learned potential PET-MAD (88 atoms): 423 s on 16 vCPUs (AMD EPYC).", "a search for a step's saddles with the learned potential PET-MAD (88 atoms): 613 s on 16 vCPUs (AMD EPYC).", "rev-vdW-DF2 search for a saddle and its ends in our DFT code, with the learned potential PET-MAD choosing the steps, 2 runs (88 atoms): 418 to 428 s each on 16 vCPUs (AMD EPYC, Intel Xeon).", "rev-vdW-DF2 relaxation of a slab in our DFT code (84 atoms): 26 s on 16 vCPUs (AMD EPYC).", "rev-vdW-DF2 single point on a slab in our DFT code, with a search for lower electronic states, 3 runs (84 to 88 atoms): 16 to 360 s each on 16 vCPUs (AMD EPYC, Intel Xeon).", "r²SCAN+rVV10 single point on a slab in our DFT code, with a search for lower electronic states, 2 runs (84 to 88 atoms): 82 to 145 s each on 16 vCPUs (AMD EPYC).", "optB88-vdW single point on a slab in our DFT code, with a search for lower electronic states, 2 runs (84 to 88 atoms): 29 to 136 s each on 16 vCPUs (AMD EPYC, Intel Xeon).", "RPBE single point on a slab in our DFT code, with a search for lower electronic states, 2 runs (84 to 88 atoms): 19 to 42 s each on 16 vCPUs (AMD EPYC, Intel Xeon).", "searches for saddles and their ends with a learned potential, and not DFT (88 atoms): 20 s on one shared H100.", "rev-vdW-DF2 force constants of an adsorbate by finite differences in our DFT code (88 atoms): 262 s on 16 vCPUs (AMD EPYC)."]}